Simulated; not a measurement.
{"formula": "GeP2S6", "space_group": "R3", "property": "relaxed structure and formation energy", "method": {"name": "r²SCAN+rVV10", "program": "dft", "known_error": "On layered crystals in our tests, it missed measured formation enthalpies by 0.08 eV per atom and volumes by 1.9% on average. Its competing phases and elements may have used any of our builds. Put on one zero, their energies agreed within 0.13 meV per atom in nine of ten, but about one magnetic run in fifty ended in another state."}, "notes": ["A learned potential took the relaxation's first steps, and DFT finished it. No distortion of lower symmetry was looked for, except any that an order of spins or orbitals brings, so the crystal may be unstable against one.", "The hull is built from a list of measured and predicted phases of these elements, in the same method. Most of those were relaxed by a learned potential and then loosely by DFT, which in a few left the potential's cell as it was.", "A label such as P1 counts that element's sites, in the structure's order.", "Our list of phases has no other structure of this formula, so none was compared.", "The gap in r²SCAN+rVV10 is typically 20 to 30% too narrow, by our tests."], "structure": {"cell": {"a": 5.881, "c": 19.144}, "sites": [["Ge", "3a", 0, 0, 0], ["P", "3a", 0, 0, 0.2755], ["P", "3a", 0, 0, 0.39], ["S", "9b", 0.0113, 0.3548, 0.7497], ["S", "9b", 0.0129, 0.6565, 0.5833]], "relaxed_in": "r²SCAN+rVV10", "before_relaxation": {"source": "a calculated one from the Alexandria database", "space_group": "R3", "cell": {"a": 5.984, "c": 21.387}, "sites": [["Ge", "3a", 0, 0, 0], ["P", "3a", 0, 0, 0.2813], ["P", "3a", 0, 0, 0.3849], ["S", "9b", 0.0118, 0.3654, 0.7425], ["S", "9b", 0.0124, 0.646, 0.5906]]}}, "values": {"formation_energy_eV_per_atom": -0.264, "energy_above_hull_meV_per_atom": 14, "cohesive_energy_eV_per_atom": 3.55, "band_gap_eV": 1.17, "gap_is_direct": false, "least_direct_gap_eV": 1.32, "density_g_per_cm3": 2.84, "volume_Å3_per_atom": 21.24, "magnetic_order": "none", "dimensions_of_bonding": 2, "is_polar": true, "nearest_neighbours_Å": {"P–S": 2.03, "Ge–S": 2.45}, "neighbours": {"Ge": "6 S at 2.45 Å [GeS₆ octahedron, angles 82 to 99°]", "P1": "3 S at 2.03 Å and 1 P at 2.19 Å", "P2": "3 S at 2.03 Å and 1 P at 2.19 Å", "S1": "1 P at 2.03 Å and 1 Ge at 2.45 Å (P–S–Ge 105°)", "S2": "1 P at 2.03 Å and 1 Ge at 2.45 Å (P–S–Ge 105°)"}, "lowest_mixture_of_other_formulas": [{"formula": "P4S9", "space_group": "P2_1/c", "share_of_atoms": 0.361, "formation_energy_eV_per_atom": -0.213, "structure_is_from": "the Materials Project"}, {"formula": "GeS2", "space_group": "I-42d", "share_of_atoms": 0.333, "formation_energy_eV_per_atom": -0.399, "structure_is_from": "the Materials Project"}, {"formula": "P4S7", "space_group": "P2_1/c", "share_of_atoms": 0.306, "formation_energy_eV_per_atom": -0.223, "structure_is_from": "the Materials Project"}], "energy_above_that_mixture_meV_per_atom": 14}, "notes_on_the_results": {"notes": ["Through its 6 S, Ge shares corners with 6 P. Through its 3 S, each P shares corners with 3 Ge.", "The strongest bonds, judged by their lengths, form layers, and the shortest contact between those is S–S at 3.70 Å.", "The formation energy is relative to diamond Ge, black P (measured enthalpies usually start from red P or else from white P, which lies higher) and orthorhombic S₈.", "The relaxed crystal is itself among the listed phases, one built by analogy with a form of SnP₂S₆.", "No moments survive from a start with parallel spins.", "The band gap is indirect, from a point near k = (0.69, −0.36, 0.02) to Γ. The least direct gap lies at a point near k = (0.35, 0.31, 0). Here k is in the reciprocal axes of the conventional cell."]}, "run_times": {"relaxation_and_ground_state": ["The learned potential PET-MAD, first guess at the structure, which DFT may not use (9 atoms): 18 s on 4 vCPUs (AMD EPYC).", "r²SCAN+rVV10 single point (9 atoms, 4×4×4 k-mesh, spin-polarised): 13 s on 4 vCPUs (AMD EPYC).", "r²SCAN+rVV10 relaxation (9 atoms, 4×4×4 k-mesh, 8 steps): 17 s on 4 vCPUs (AMD EPYC).", "r²SCAN+rVV10 relaxation (9 atoms, 200 k-points, 2 steps): 10 s on 16 vCPUs (AMD EPYC).", "r²SCAN+rVV10 single point with band energies, 4 runs (9 atoms, 4×4×4 k-mesh): from 8 s (bands at 15 k-points) to 17 s (bands at 69 k-points) on 4 vCPUs (AMD EPYC), summing to 49 s.", "Together these used 9.1 vCPU-minutes."]}}